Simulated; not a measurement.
{"material": "amorphous SiO₂/largely crystalline HfO₂ with an oxide layer of Ba, at 10.9×10¹⁴ cations/cm²", "family": "thinner and thicker dipole layers between amorphous silica and largely crystalline hafnia", "design": {"dopant": "Ba", "codopant": null, "share": 50, "cations": 12}, "added_cations_1e14_per_cm2": {"Ba": 10.88}, "method": "Learned potentials made this structure. NEP89 quenched the two films, and PET-MAD relaxed them, and then, with every mass set to 25 u, melted the middle of the stack at 5000 K, held it at 3200 K for 4.5 ps, cooled it to 1400 K in 9 ps and then to 100 K, and relaxed it. r²SCAN at 500 eV (PAW, Γ point, dipole correction) then relaxed it for up to 12 steps, towards 0.12 eV/Å. Atoms tagged 0 stayed where the potentials put them, and those tagged 2 moved as one body. The undoped stacks' and crystalline oxides' values were calculated beforehand in the DFT code, with the same PAW files. A threshold shift is the vacuum step of a blank, which is the same stack with a layer of HfO₂, less this stack's. The blank's layer has as many cations as this one. What HSE06 adds to the blank is taken from a blank with eight. No cell was tested for whether bonds still join the silica to the hafnia.", "check_against_measurements": "At this dose the method failed its check. With La, Al and Y, mean shifts from the blank were 0.37 V off, where predicting no shift gives 0.29, though the three came out in the measured order. From the stack with no layer, which wasn't the check's zero, they were 0.20 V off. The measured values were interpolated or scaled from other doses, and the other elements and quantities are unchecked at this one. No measured shift was compared for Ba.", "limits": "There is no silicon channel, gate metal or fixed charge, and the layer was put at the interface by hand. The potentials have no explicit long-range electrostatics. PET-MAD's energies favour large dipoles more than r²SCAN's do, so it probably exaggerates differences between layers. The slab's free faces can set its gap. The melt's height is fixed by an assumed volume for each oxide, which the added thickness mostly repeats.", "note": "This is one small glass. Its step scatters from glass to glass by 0.6 to 1.2 V, depending on the layer, so only the mean of many is a prediction. A state's shares are as the DFT code divides it among the atoms, and another division would give other shares.", "zero_of_the_shifts": "The blank only adds HfO₂ to HfO₂, which should shift nothing, yet its vacuum step lies 0.41 ± 0.05 V from that of the stack with no layer, for an unknown cause. So the zero of these shifts is unsure by about that much, and those from the blank were mostly more negative than the measured ones.", "threshold_shift_of_all_cells_V": {"mean": -1.905, "standard_error": 0.092, "cells": 128, "mean_from_the_stack_with_no_layer": -1.495}, "r2SCAN": {"vacuum_step_hafnia_less_silica_eV": 3.076, "slab_gap_eV": 1.405, "highest_filled_state_shares": {"O": 0.94, "Si": 0.0, "Hf": 0.06, "Ba": 0.0}, "lowest_empty_state_shares": {"O": 0.65, "Si": 0.26, "Hf": 0.0, "Ba": 0.09}, "threshold_shift_V": -3.637, "largest_force_left_eV_per_angstrom": 0.68, "dopants": {"Ba": {"effective_coordination_number": 5.72, "oxygen_bond_angstrom": 2.719, "share_of_its_oxygens_on_Si": 0.52, "share_of_its_oxygens_on_Hf": 0.57}}, "Si_O_Si_bridges": 40, "oxygens_on_one_Si": 16, "O_O_bonds": 0}, "structure_from_the_learned_potentials": {"cell_angstrom": [10.5, 10.5, 32.0], "elements": "O O Si Si Si O O O Si O O Si O O Si O Si O Si Si O O O O O Si O Si O O O O Si O Si Si O O Si O O O O Si O O O O O O Si O O Si O O O O O O Si O Si O Si Si O O O Si Si O O O O O O O Hf O O Hf O Hf O Hf Hf O Hf O Hf Hf O O Hf O O O Hf O O O O O O Hf O O Hf O O Hf O O Hf O Hf O Hf O Hf Hf Hf O Hf O Hf O O O Hf O O O O O O O O O Hf O O Hf O Ba Ba Ba O Ba Ba Ba Ba Ba O O O Ba O O Ba O O O Ba Ba O O", "tags": "111000111001100110111010000111100000001000100111101011110011111010111000221111211121221112211211222122211221112111112111122122111212121122111112111111111111111111111111", "positions_angstrom": [[5.022, 8.856, 10.841], [9.854, 0.841, 10.655], [1.208, 6.497, 11.345], [5.177, 0.056, 7.155], [10.236, 8.836, 7.541], [8.065, 0.122, 8.854], [7.104, 2.656, 9.753], [1.629, 2.026, 10.784], [3.155, 9.405, 16.598], [1.141, 4.42, 7.934], [4.697, 5.555, 5.974], [5.655, 2.451, 10.31], [8.026, 3.395, 15.615], [2.021, 5.082, 5.57], [1.091, 3.98, 6.368], [2.646, 7.408, 11.494], [4.286, 7.487, 11.316], [6.965, 6.523, 7.118], [9.144, 10.112, 9.923], [4.737, 4.91, 9.747], [1.073, 6.27, 9.713], [5.476, 10.496, 8.718], [8.324, 6.704, 9.65], [4.266, 1.364, 6.756], [8.49, 2.088, 7.125], [3.159, 6.142, 6.1], [2.283, 10.496, 5.784], [4.913, 10.329, 10.233], [0.881, 1.42, 17.384], [4.17, 2.251, 9.513], [4.862, 6.434, 10.235], [9.384, 10.019, 6.745], [2.674, 8.983, 6.298], [4.204, 9.258, 6.875], [2.622, 1.268, 6.768], [8.585, 3.684, 6.781], [8.774, 4.814, 7.962], [2.877, 6.382, 7.687], [2.762, 1.44, 9.774], [6.706, 0.15, 6.549], [2.934, 7.616, 5.416], [1.292, 8.655, 7.13], [1.118, 0.082, 12.642], [8.154, 0.487, 7.276], [1.854, 2.555, 6.19], [8.44, 9.109, 10.968], [3.146, 4.643, 9.601], [6.548, 7.162, 14.774], [5.25, 3.939, 10.973], [9.471, 7.399, 7.348], [0.984, 1.054, 15.802], [7.084, 4.106, 6.191], [7.636, 7.116, 12.307], [6.492, 3.708, 16.151], [5.606, 1.008, 11.184], [4.971, 7.246, 12.768], [10.009, 3.853, 5.935], [5.543, 4.683, 8.338], [10.107, 2.421, 12.55], [10.209, 7.236, 11.605], [8.648, 7.502, 11.089], [9.994, 0.703, 15.244], [0.49, 1.279, 11.827], [2.164, 1.002, 8.328], [6.474, 7.861, 13.337], [2.068, 5.464, 8.751], [6.296, 2.832, 17.555], [3.308, 0.06, 10.452], [3.856, 0.085, 17.402], [8.352, 6.4, 7.98], [6.032, 5.204, 6.864], [10.206, 9.215, 9.121], [9.39, 3.303, 24.939], [1.885, 10.164, 24.32], [10.194, 1.791, 22.975], [5.759, 7.912, 17.824], [7.567, 1.048, 22.67], [4.986, 6.602, 21.083], [3.327, 8.564, 24.769], [0.311, 8.605, 22.275], [7.796, 4.347, 22.885], [8.936, 8.474, 21.308], [9.969, 8.648, 26.584], [5.939, 3.652, 23.726], [1.915, 1.569, 26.245], [3.096, 1.528, 24.582], [6.096, 3.342, 19.616], [5.049, 5.649, 23.724], [5.162, 6.956, 16.278], [4.144, 3.346, 24.735], [8.702, 1.385, 24.735], [0.842, 0.039, 22.546], [9.861, 0.059, 21.006], [6.826, 4.72, 25.48], [6.018, 10.434, 23.602], [5.273, 3.654, 21.584], [9.781, 6.998, 24.698], [7.228, 7.711, 26.51], [5.952, 6.584, 25.559], [5.52, 9.328, 21.881], [9.896, 10.139, 24.444], [1.52, 3.52, 24.446], [1.996, 8.616, 26.399], [6.8, 2.181, 24.691], [1.14, 6.509, 14.715], [0.642, 6.89, 26.159], [1.739, 6.779, 24.46], [2.139, 1.739, 22.832], [6.067, 7.446, 22.539], [2.524, 5.006, 22.698], [1.908, 4.995, 26.468], [3.581, 1.638, 21.249], [10.043, 6.744, 20.766], [7.749, 4.599, 19.678], [8.81, 5.199, 21.331], [4.799, 1.647, 19.685], [8.735, 5.207, 24.7], [10.334, 7.739, 16.894], [1.004, 3.481, 22.4], [2.416, 3.257, 20.81], [1.335, 6.842, 22.311], [3.039, 5.14, 24.76], [0.527, 3.352, 26.14], [2.95, 8.102, 22.819], [8.398, 8.507, 25.105], [9.911, 1.387, 26.427], [1.451, 6.53, 16.631], [10.365, 5.183, 22.845], [9.95, 3.405, 20.906], [7.395, 10.301, 25.103], [3.763, 5.08, 20.934], [9.932, 5.178, 26.48], [7.646, 1.87, 19.764], [5.412, 8.355, 24.322], [7.426, 6.786, 24.103], [2.248, 0.105, 20.951], [3.957, 6.731, 25.82], [4.323, 10.488, 25.007], [2.281, 6.469, 20.567], [7.828, 8.901, 22.942], [8.794, 1.678, 21.361], [4.688, 1.413, 22.908], [0.658, 4.784, 17.032], [0.703, 10.237, 26.033], [1.864, 10.079, 15.684], [8.129, 6.79, 18.154], [9.355, 3.622, 10.341], [3.751, 8.544, 20.1], [1.285, 5.155, 12.164], [6.36, 10.439, 18.483], [0.402, 9.634, 18.639], [10.25, 8.617, 14.416], [3.533, 4.792, 13.858], [9.484, 3.142, 18.057], [8.437, 8.965, 19.447], [7.616, 6.872, 21.322], [4.477, 4.469, 19.154], [3.302, 2.824, 17.47], [3.468, 5.859, 16.191], [6.624, 9.445, 13.412], [10.416, 4.189, 14.495], [2.498, 8.25, 17.548], [6.324, 5.273, 16.61], [1.878, 2.167, 15.004], [7.821, 1.266, 14.026], [3.531, 0.12, 13.59], [5.375, 3.22, 15.053], [4.085, 8.694, 15.46]]}, "structure_after_r2SCAN": {"cell_angstrom": [10.5, 10.5, 32.0], "elements": "O O Si Si Si O O O Si O O Si O O Si O Si O Si Si O O O O O Si O Si O O O O Si O Si Si O O Si O O O O Si O O O O O O Si O O Si O O O O O O Si O Si O Si Si O O O Si Si O O O O O O O Hf O O Hf O Hf O Hf Hf O Hf O Hf Hf O O Hf O O O Hf O O O O O O Hf O O Hf O O Hf O O Hf O Hf O Hf O Hf Hf Hf O Hf O Hf O O O Hf O O O O O O O O O Hf O O Hf O Ba Ba Ba O Ba Ba Ba Ba Ba O O O Ba O O Ba O O O Ba Ba O O", "tags": "111000111001100110111010000111100000001000100111101011110011111010111000221111211121221112211211222122211221112111112111122122111212121122111112111111111111111111111111", "positions_angstrom": [[5.018, 8.808, 10.822], [9.898, 0.887, 10.562], [1.212, 6.476, 11.308], [5.177, 0.056, 7.155], [10.236, 8.836, 7.541], [8.065, 0.122, 8.854], [7.176, 2.661, 9.82], [1.691, 2.055, 10.745], [3.033, 9.295, 16.233], [1.141, 4.42, 7.934], [4.697, 5.555, 5.974], [5.7, 2.432, 10.303], [7.839, 3.248, 15.114], [2.021, 5.082, 5.57], [1.091, 3.98, 6.368], [2.667, 7.307, 11.507], [4.308, 7.439, 11.353], [6.965, 6.523, 7.118], [9.166, 10.137, 9.916], [4.734, 4.889, 9.757], [1.087, 6.33, 9.656], [5.476, 10.496, 8.718], [8.318, 6.742, 9.622], [4.266, 1.364, 6.756], [8.49, 2.088, 7.125], [3.159, 6.142, 6.1], [2.283, 10.496, 5.784], [4.921, 10.289, 10.247], [0.854, 1.362, 17.103], [4.221, 2.237, 9.48], [4.85, 6.414, 10.217], [9.384, 10.019, 6.745], [2.674, 8.983, 6.298], [4.204, 9.258, 6.875], [2.622, 1.268, 6.768], [8.585, 3.684, 6.781], [8.774, 4.814, 7.962], [2.877, 6.382, 7.687], [2.813, 1.435, 9.763], [6.706, 0.15, 6.549], [2.934, 7.616, 5.416], [1.292, 8.655, 7.13], [1.114, 0.027, 12.52], [8.154, 0.487, 7.276], [1.854, 2.555, 6.19], [8.479, 9.137, 10.978], [3.142, 4.618, 9.574], [6.643, 7.209, 14.802], [5.25, 3.906, 10.956], [9.471, 7.399, 7.348], [0.948, 1.06, 15.508], [7.084, 4.106, 6.191], [7.689, 7.098, 12.285], [6.265, 3.305, 15.617], [5.636, 0.982, 11.161], [5.053, 7.145, 12.752], [10.009, 3.853, 5.935], [5.543, 4.683, 8.338], [10.161, 2.439, 12.431], [10.235, 7.252, 11.545], [8.672, 7.519, 11.073], [9.944, 0.795, 14.956], [0.552, 1.272, 11.766], [2.164, 1.002, 8.328], [6.512, 7.81, 13.335], [2.068, 5.464, 8.751], [6.228, 2.65, 17.122], [3.325, 0.041, 10.402], [3.942, 0.032, 16.697], [8.352, 6.4, 7.98], [6.032, 5.204, 6.864], [10.206, 9.215, 9.121], [9.388, 3.008, 24.531], [1.882, 9.868, 23.912], [10.16, 1.53, 22.567], [5.567, 7.544, 17.566], [7.522, 0.769, 22.259], [4.998, 6.328, 20.677], [3.325, 8.268, 24.361], [0.299, 8.326, 21.858], [7.796, 4.032, 22.447], [8.918, 8.188, 20.918], [9.967, 8.352, 26.176], [5.952, 3.351, 23.364], [1.913, 1.273, 25.837], [3.094, 1.232, 24.174], [6.06, 3.077, 19.27], [5.041, 5.355, 23.287], [4.923, 6.772, 15.975], [4.142, 3.05, 24.327], [8.7, 1.089, 24.327], [0.798, -0.24, 22.186], [9.771, -0.216, 20.667], [6.824, 4.424, 25.072], [6.007, 10.134, 23.212], [5.281, 3.334, 21.183], [9.779, 6.702, 24.29], [7.226, 7.415, 26.102], [5.95, 6.288, 25.151], [5.534, 9.037, 21.458], [9.893, 9.843, 24.036], [1.518, 3.224, 24.038], [1.994, 8.32, 25.991], [6.8, 1.881, 24.308], [1.018, 6.447, 14.478], [0.639, 6.594, 25.751], [1.736, 6.484, 24.052], [2.111, 1.454, 22.417], [6.07, 7.15, 22.143], [2.501, 4.704, 22.296], [1.906, 4.699, 26.06], [3.547, 1.338, 20.87], [10.032, 6.472, 20.337], [7.703, 4.338, 19.251], [8.81, 4.918, 20.913], [4.73, 1.382, 19.253], [8.733, 4.912, 24.292], [10.197, 7.808, 16.558], [0.989, 3.199, 21.99], [2.429, 2.969, 20.376], [1.312, 6.563, 21.918], [3.036, 4.844, 24.352], [0.525, 3.056, 25.732], [2.935, 7.814, 22.4], [8.396, 8.211, 24.697], [9.909, 1.091, 26.019], [1.221, 6.497, 16.414], [10.347, 4.901, 22.425], [9.939, 3.126, 20.468], [7.392, 10.005, 24.695], [3.781, 4.82, 20.618], [9.929, 4.882, 26.072], [7.618, 1.585, 19.34], [5.41, 8.06, 23.914], [7.421, 6.485, 23.69], [2.187, -0.163, 20.518], [3.955, 6.435, 25.412], [4.321, 10.192, 24.599], [2.28, 6.153, 20.18], [7.826, 8.609, 22.538], [8.752, 1.434, 20.987], [4.664, 1.106, 22.504], [0.202, 4.848, 16.746], [0.701, 9.941, 25.625], [1.767, 10.058, 15.367], [8.066, 6.608, 17.792], [9.568, 3.671, 10.323], [3.695, 8.247, 19.79], [1.181, 5.049, 11.97], [6.284, 10.152, 18.159], [0.305, 9.61, 18.353], [10.29, 8.7, 14.143], [3.26, 4.467, 13.922], [9.247, 2.88, 17.654], [8.365, 8.71, 19.056], [7.614, 6.584, 20.902], [4.506, 4.255, 18.805], [3.135, 2.667, 17.432], [3.157, 5.726, 16.092], [6.594, 9.401, 13.293], [10.113, 4.27, 14.303], [2.363, 8.27, 17.292], [5.663, 4.843, 15.647], [1.866, 2.214, 14.781], [7.826, 1.204, 13.52], [3.929, 0.366, 13.821], [5.356, 2.418, 14.512], [3.874, 8.41, 15.132]]}, "run_times": ["melt and quench of 2 cells with the learned potential PET-MAD, 64 runs (168 atoms): 2,013 to 5,289 s each on 4 vCPUs (AMD EPYC, Intel Xeon).", "r²SCAN relaxation, 127 runs (168 atoms): 137 to 1,746 s each on 16 vCPUs (AMD EPYC, Intel Xeon).", "HSE06 single point, 4 runs (168 atoms): 495 to 1,125 s each on 16 vCPUs (AMD EPYC, Intel Xeon).", "r²SCAN relaxation (168 atoms): 643 s on 16 vCPUs (AMD EPYC)."]}